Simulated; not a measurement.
{"step": "RuCp2* + O* → Ru(Cp)* + cyclo[CH(O)CHCHCHCH]*", "covered_by": "O*, 15 in the cell, or 8.9 a nm²", "abbreviations": {"Cp": "cyclopentadienyl, C5H5"}, "face": "Ru(10-15)", "about": "Part of a network of reactions for the thermal atomic layer deposition of Ru on itself. The slab was cut from the crystal at rev-vdW-DF2's lattice (a = 2.711, c = 4.276 Å), and is 7.2 Å thick, with its lowest 50% of atoms held. It has narrow (0001) terraces, between steps of both close-packed sorts. In rev-vdW-DF2's tests of this slab with Cl, CO and an adatom, a finer k-mesh than the energies' moved an energy of adsorption by up to 0.01 eV (0.6%), a wider cell (where the site was the same) by 0.01 eV (0.6%), and more held layers by 0.13 eV (7.0%), where the percentages are of those energies' mean size.", "method": "Plane-wave PAW DFT in our DFT code. rev-vdW-DF2 made the structures and vibrations, from starts that learned potentials proposed, and r²SCAN+rVV10, optB88-vdW and RPBE are single points on those structures. optB88-vdW is close kin to rev-vdW-DF2, so their agreement shows little. RPBE has no dispersion, so it binds large fragments too weakly, to the slab and to each other. A star marks what is adsorbed. Energies are electronic, with no zero-point energy unless they say so. PET-MAD ran with D3 dispersion. The slab is Ru100, with its lowest 50 atoms held, in a cell of 1.69 nm² by 27.5 Å, with a dipole correction. Its k-mesh is 2×2 shifted for structures and 2×2 shifted for energies, which are extrapolated from a Gaussian smearing of 0.2 eV. Each energy had a search for lower electronic states. rev-vdW-DF2's also tested for a magnet, and the other methods have spin only where it found one. In a bond or a structure the slab's atoms are marked (s) and the layer's (l), and z is from the slab's highest atom under the layer alone. Atoms count as bonded within 1.22 times the sum of their covalent radii plus 0.1 Å, and hollows of different stacking aren't told apart. Wavenumbers are with the slab held still, so by the reduced mass the stretch of a bond to one of its atoms is too low, by up to about half where that atom is much the lighter. The layer is held still too, so the stretch of a heavy atom's bond to one of its light atoms can be several times too low. The layer's copies are spectators, and whatever the equation names is added to them. Every structure has that same count, which stay whole on the slab but are arranged anew, and its energy is taken against the layer alone, as its own search arranged it, which needn't be the lowest way. What is added can squeeze the spectators into the rest of a small cell, which can cost more than on a wide face at this coverage. Only a metal atom that is added, bare or in a complex, may bond to spectators, and not if one of its ligands is their like. Any other bond to one counts as another species, and so as another step. Whether such a layer would form, or last at a process's temperature, isn't tested here. Each reactant and product is at its lowest found, in a cell of its own with the whole layer. But RuCp2* was sought by landing the free molecule, so a lower form may lie behind a barrier. A path may pass through such a form, and the values still count from the given one.", "the_layer_alone_in_rev-vdW-DF2": {"copies_by_their_bonds": {"O to 3 Ru": 12, "O to 2 Ru": 3}}, "search": "The learned potential PET-MAD began 32 scans, tried tops in 48 further arrangements of the spectators, and refined the lowest. Another search began from a low pose of RuCp2* that DFT had relaxed. DFT tried only the lowest few paths, and a lower one may exist. Moves between sites, of the spectators too, are taken to be faster than the step.", "known_errors": ["Against 15 barriers of small molecules on Ru, Rh, Ir and NiAl, derived from measurements (three are those of functionals that match molecular beams, one of them RPBE), the mean absolute error was 0.41 eV (46% of the mean size) in rev-vdW-DF2, 0.50 (55%) in r²SCAN+rVV10, 0.35 (39%) in optB88-vdW and 0.16 (18%) in RPBE. On average rev-vdW-DF2 put the 7 from the gas 0.56 eV (77%) too low, the 5 splittings on the surface 0.29 eV (31%) too low and the 3 recombinations 0.28 eV (22%) too high. In rev-vdW-DF2, 29 differences between them of over 0.2 eV (0.87 on average) were 58% off, and 86% had the right sign. So rev-vdW-DF2 missed our pass mark (0.2 eV and 25%, with differences under 50% off and 85% right in sign). RPBE met it. Trends between faces are barely tested. No measured case had a halogen, a precursor or a large ligand, or was on Mo or a silicide.", "In all 26 whole reactions that were checked against tabulated enthalpies (of metal halides, carbonyls and RuO₄), all four methods put the way from the gaseous precursor to the film too far uphill, by a mean 1.6 to 1.9 eV a molecule (47% to 57% of the mean size). Their spread doesn't show this error, and how it's shared among the steps is unknown.", "That check is of clean faces. Among spectators only two values were checked, water's binding among O on Ru and CO's barrier to burning among O on Rh (with 0.44 of a layer, against the measured 0.5), and the mean absolute error was 0.18 eV (20% of the mean size) in rev-vdW-DF2, 0.33 (37%) in r²SCAN+rVV10, 0.18 (21%) in optB88-vdW and 0.27 (30%) in RPBE. These are too few for a pass.", "A lower arrangement may exist. A fragment that is no step's reactant has seldom had such a start.", "Of 161 random states and tops on covered faces, a search twice as long from another seed found one lower by over 0.1 eV for 29 (18%), by 1.12 eV at most, and only a higher one for 25. It found one for 1 of the 2 that had none.", "In 14 random cases with no spin in the narrower cells, VASP's r²SCAN+rVV10 gave the saddles' heights over their two ends within 0.008 eV of this program's on average (1.0% of their mean size), and 0.04 eV at worst."], "outcome": "The top is a saddle that was converged on DFT's forces, with a negative curvature along its mode. DFT relaxations from its two sides gave the structures before and after it. Those could stop at 0.05 eV/Å, so either may be a shelf and no true minimum. It's the highest point of a path of several stages, not all of which DFT followed. The Ru–C distance is already 2.75 Å in the minimum before this saddle, which is past what counts as a bond. ", "top_above_the_reactants_eV": {"covered": {"rev-vdW-DF2": 2.5, "r²SCAN+rVV10": 3.07, "optB88-vdW": 2.37, "RPBE": 2.02, "range": "1.05 eV, 42% of their mean size (0.70 eV without RPBE)"}}, "rates": {"about": "By transition-state theory, at kT/h over the highest in free energy of the top and the two sides, with no tunnelling, diffusion or count of equivalent paths. Where two fragments meet, a constant is per site, and is to be multiplied by both coverages. The adsorbate's atoms vibrate harmonically on a rigid slab, with imaginary modes and those under 50 cm⁻¹ raised to that, which understates the entropy of what is loosely bound. They leave out the layer's own vibrations and the entropy of its arrangements. The products apart have no energy here, so no rise to them is counted.", "°C": [200, 300, 400], "forward": {"rev-vdW-DF2_zero_point_change_to_the_top_eV": 0.0, "rev-vdW-DF2_prefactor_over_the_top_at_300_°C_per_s": "8.6e+12", "log10_rate_constant_per_s": {"rev-vdW-DF2": [-13.7, -9.0, -5.7], "r²SCAN+rVV10": [-19.8, -14.1, -10.0], "optB88-vdW": [-12.4, -7.9, -4.8], "RPBE": [-8.5, -4.8, -2.1], "range": [11.3, 9.3, 7.9], "range_without_RPBE": [7.4, 6.2, 5.2]}}}, "in_rev-vdW-DF2": {"apart": {"RuCp2*": "Ru to 5 Ru; C to 1 Ru (×6); C to 2 Ru", "O*": "O to 3 Ru"}, "along_the_path": {"before": {"eV_against_the_top_on_the_structures_mesh": -1.11, "parting_Ru1–C14_Å": 2.75, "forming_C12–O22_Å": 2.9, "bonded": "Ru to 5 Ru; C to 1 Ru (×5); O to 2 Ru"}, "top": {"eV_against_the_top_on_the_structures_mesh": 0.0, "parting_Ru1–C14_Å": 2.47, "forming_C12–O22_Å": 1.83, "bonded": "Ru to 5 Ru; C to 1 Ru (×5); O to 1 Ru"}, "after": {"eV_against_the_top_on_the_structures_mesh": -0.33, "parting_Ru1–C14_Å": 2.44, "forming_C12–O22_Å": 1.44, "bonded": "Ru to 5 Ru; C to 1 Ru (×5); O to 1 Ru"}}, "at_the_top": {"bonds_to_the_slab_Å": {"Ru1–Ru(s)": [2.48, 2.55, 2.59, 2.62, 2.64], "C2–Ru(s)": [2.29], "C10–Ru(s)": [2.42], "C14–Ru(s)": [2.27], "C16–Ru(s)": [2.23], "C18–Ru(s)": [2.35], "O22–Ru(s)": [2.08]}, "own_bonds_Å": {"C2–C4": 1.47, "C4–C6": 1.39, "Ru1–C8": 2.1, "C6–C8": 1.46, "Ru1–C10": 2.33, "C2–C10": 1.51, "C8–C10": 1.48, "Ru1–C14": 2.47, "C12–C14": 1.5, "C14–C16": 1.45, "C16–C18": 1.46, "C12–C20": 1.44, "C18–C20": 1.4, "Ru1–O22": 2.11}, "bader_charge_e": -0.36, "bader_charges_e": {"Ru1": 0.46, "C2": -0.12, "C4": -0.06, "C6": -0.1, "C8": -0.13, "C10": -0.18, "C12": 0.15, "C14": -0.17, "C16": -0.12, "C18": -0.1, "C20": -0.0, "O22": -0.81}, "work_function_eV": {"the_layer_alone": 5.91, "with_it": 5.28}, "wavenumbers_cm-1": "496i 96 100 122 144 150 157 163 188 205 220 228 264 288 296 334 347 440 549 556 596 601 721 733 751 755 771 774 797 815 830 855 870 893 917 928 933 946 964 986 1006 1016 1034 1062 1076 1078 1193 1229 1231 1253 1255 1285 1330 1344 1393 1406 2952 3027 3043 3051 3068 3072 3091 3095 3144 3149", "to_the_nearest_spectators_Å": ["H7–O(l) 2.19", "C4–O(l) 2.62", "H5–O(l) 2.75"]}}, "notes": ["Some of the clean face's values are from a cell of another width.", "The clean face's top is no saddle."], "doubts": ["Some of these results are doubtful; see the notes after them."], "notes_on_the_results": {"doubts": ["RuCp2* has a ring that lies on the surface, and holds its Ru by only one carbon, so it's well on the way to splitting.", "In rev-vdW-DF2 1 of 2 starts of RuCp2* on the clean face didn't stay as they were. The lowest of those became Ru(Cp)* + (Cp)*, 1.53 eV below the given state, which may be short-lived.", "Past the top the new bond has formed, but the products are still joined. DFT didn't follow the rest of the way, so the barrier may be too low."]}, "run_times": ["a search for a fragment's layers with the learned potential PET-MAD (140 atoms): 4,876 s on 16 vCPUs (AMD EPYC).", "anneals by molecular dynamics, and relaxations with a learned potential, and not DFT (115 atoms): 141 s on one shared H100.", "relaxations with a learned potential, and not DFT (115 atoms): 2 s on one shared H100.", "rev-vdW-DF2 relaxation of a slab in our DFT code, 5 runs (115 atoms): 200 to 586 s each on 16 vCPUs (AMD EPYC, Intel Xeon).", "rev-vdW-DF2 single point on a slab in our DFT code, with a search for lower electronic states, 4 runs (115 to 137 atoms): 100 to 1,432 s each on 16 vCPUs (Intel Xeon).", "a search for a fragment's poses with the learned potential PET-MAD (121 atoms): 1,152 s on 16 vCPUs (AMD EPYC).", "a search for a step's saddles with the learned potential PET-MAD, 4 runs (122 to 137 atoms): 4,968 to 8,203 s each on 16 vCPUs (Intel Xeon).", "a search for a fragment's poses among spectators with the learned potential PET-MAD (136 atoms): 2,129 s on 16 vCPUs (Intel Xeon).", "rev-vdW-DF2 search for a saddle and its ends in our DFT code, with the learned potential PET-MAD choosing the steps, 4 runs (137 atoms): 965 to 18,377 s each on 16 vCPUs (AMD EPYC, Intel Xeon).", "r²SCAN+rVV10 single point on a slab in our DFT code, with a search for lower electronic states, 2 runs (115 to 137 atoms): 377 to 594 s each on 16 vCPUs (AMD EPYC, Intel Xeon).", "optB88-vdW single point on a slab in our DFT code, with a search for lower electronic states, 2 runs (115 to 137 atoms): 95 to 149 s each on 16 vCPUs (AMD EPYC, Intel Xeon).", "RPBE single point on a slab in our DFT code, with a search for lower electronic states, 2 runs (115 to 137 atoms): 80 to 135 s each on 16 vCPUs (Intel Xeon).", "rev-vdW-DF2 force constants of an adsorbate by finite differences in our DFT code, 4 runs (137 atoms): 1,128 to 1,739 s each on 16 vCPUs (AMD EPYC)."]}